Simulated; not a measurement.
{"material": "amorphous La₇₃Y₁₈Al₉ oxide", "nominal_atomic_percent": {"Al": 3.6, "La": 29.2, "O": 60.0, "Y": 7.2}, "how_its_cells_were_made": "The learned potential PET-MAD-S 1.6 cooled 6 melts of about 100 atoms (starting temperature 3500 to 4100 K) at 77 to 90 K/ps, with its pressure corrected to DFT's, to 45% of their starting temperature, and then to 300 K in a few ps. VASP, in r²SCAN+rVV10 without spin, then relaxed each glass's atoms and volume at 0 K. Springs kept the hot anions from pairing. So fast a quench leaves more disorder than a real glass has, and the composition may really crystallise or unmix.", "cell": "Number 4 of 6. One cell's values scatter about the glass's.", "atoms_in_the_cell": {"Al": 3, "La": 30, "O": 60, "Y": 7}, "structure": {"method": "A learned potential's quench, last relaxed in r²SCAN+rVV10 by our DFT code.", "cubic_cell_side_angstrom": 11.753, "positions_angstrom": {"Al": [[5.01, 1.79, 7.02], [6.64, 9.27, 11.72], [1.14, 7.91, 6.18]], "La": [[6.93, 11.07, 7.93], [6.78, 2.89, 9.73], [7.83, 6.93, 9.85], [0.8, 4.83, 6.46], [4.66, 3.07, 1.71], [8.91, 4.82, 1.16], [11.34, 6.6, 9.42], [9.4, 8.72, 6.94], [7.73, 9.63, 3.84], [6.91, 1.63, 4.35], [4.03, 9.89, 2.47], [10.1, 0.67, 6.48], [4.32, 8.75, 9.43], [2.22, 4.23, 10.36], [6.53, 6.07, 3.26], [4.69, 7.73, 5.84], [1.15, 0.79, 11.72], [0.55, 9.87, 4.07], [1.59, 1.61, 4.4], [0.68, 3.88, 1.89], [1.61, 9.25, 11.66], [3.74, 10.98, 5.9], [9.76, 10.8, 10.34], [7.98, 5.1, 6.47], [1.82, 1.8, 8.04], [10.35, 2.66, 9.89], [2.16, 6.53, 3.15], [10.34, 0.62, 2.14], [7.01, 0.32, 0.9], [10.12, 8.21, 1.09]], "O": [[11.58, 8.95, 10.04], [2.59, 11.2, 3.87], [1.07, 6.95, 7.61], [8.58, 3.74, 10.85], [5.8, 5.71, 5.64], [5.01, 9.77, 7.44], [0.3, 3.03, 11.48], [6.24, 5.0, 1.18], [9.72, 6.5, 11.21], [3.05, 3.28, 3.39], [8.32, 10.66, 5.93], [8.21, 0.13, 2.99], [2.71, 1.93, 10.4], [1.63, 11.61, 6.85], [2.56, 10.41, 9.63], [11.22, 0.33, 4.41], [0.52, 3.87, 4.22], [0.1, 2.41, 6.58], [10.07, 3.0, 2.25], [4.47, 7.08, 8.0], [2.9, 7.49, 11.0], [3.49, 1.9, 6.09], [5.62, 1.77, 11.46], [6.99, 5.11, 8.62], [2.73, 4.9, 0.92], [3.12, 11.1, 0.52], [8.17, 7.53, 5.2], [10.26, 5.25, 5.77], [4.53, 4.76, 10.31], [9.45, 6.66, 8.18], [5.96, 10.57, 10.65], [5.89, 7.8, 11.14], [0.43, 7.19, 4.73], [10.16, 9.03, 3.38], [8.39, 7.19, 2.21], [7.84, 9.01, 8.67], [1.76, 8.71, 2.29], [5.35, 9.58, 4.4], [8.57, 4.91, 3.72], [8.72, 2.46, 5.68], [9.23, 0.8, 0.03], [11.36, 10.62, 0.66], [0.87, 1.54, 2.13], [2.97, 5.81, 5.22], [5.85, 0.56, 6.09], [5.73, 3.34, 6.92], [11.1, 6.01, 2.12], [4.99, 1.09, 8.6], [5.82, 3.67, 3.69], [6.3, 9.84, 1.59], [0.05, 0.6, 9.53], [0.0, 9.24, 6.45], [4.36, 7.13, 2.48], [8.39, 9.28, 11.59], [2.55, 8.77, 5.56], [5.56, 1.08, 2.5], [8.37, 1.33, 8.85], [10.2, 10.71, 8.07], [2.82, 4.02, 7.89], [0.13, 4.34, 8.99]], "Y": [[0.66, 10.32, 8.33], [4.22, 4.01, 5.13], [10.12, 3.51, 4.42], [4.23, 0.29, 10.52], [4.78, 5.04, 8.17], [4.5, 6.25, 0.31], [10.02, 6.74, 4.01]]}}, "density": {"method": "The volume that VASP's r²SCAN+rVV10 gave after the learned potential's quench.", "known_error": "It was 4% from the measured density (root mean square) in 45 oxide glasses and dense films.", "g_per_cm3": 5.96}, "thermal_conductivity": {"method": "Calculated by the harmonic theory of Allen and Feldman, in r²SCAN+rVV10 without spin, by our plane-wave PAW DFT code. That relaxed the cell's atoms again at its volume, to 0.003 eV/Å, and found its force constants by perturbation theory, at 500 eV and Γ. They were interpolated to 4×4×4 wavevectors, with the long-ranged forces of the Born charges. A mode's diffusivity sums its couplings to the others by the heat flux, and we gave that sum's delta function a Gaussian's standard deviation of 0.84 meV, which is four spacings of the lower half of the modes. The modes have Bose–Einstein statistics, and the structure is frozen at every temperature. Anharmonicity, the long free paths of sound waves, any electrons' heat and a film's interfaces are left out.", "known_error": "It usually reads low, and it failed its check on films. For about 55 bulk oxide glasses at room temperature, it gave a median 0.8 of the measured value, and 0.65 to 1.1 for eight in ten. About a quarter of those were measured as diffusivities, which we multiplied by our own heat capacities. For 19 oxide and nitride films the median was 0.8 too, but that range was 0.5 to 1.6, and it predicted the changes between one laboratory's films no better than assuming none. In–Zn and In–Ga–Zn oxides read 0.45 to 0.75, and no oxide of Hf or Zr could be checked. Other temperatures are nearly unchecked, and the cold values can be much lower still, as Si₃N₄'s was at 100 K.", "cautions": ["Some of these results are doubtful; see the notes after them."], "at_300_k_w_per_m_k": 0.729, "along_x_y_and_z_at_300_k_w_per_m_k": [0.688, 0.735, 0.764], "by_temperature_w_per_m_k": {"100 K": 0.431, "150 K": 0.562, "200 K": 0.644, "250 K": 0.696, "300 K": 0.729, "400 K": 0.767, "500 K": 0.787, "600 K": 0.799}, "notes_on_the_results": {"cautions": ["In this cell, some interpolated modes away from Γ are imaginary, and are left out."]}}, "dielectric_response": {"method": "Perturbation theory in r²SCAN+rVV10 by our DFT code, on a shifted 2×2×2 mesh, with the ions' part from the harmonic modes at Γ. One soft mode can dominate that part in a cell.", "known_error": "These weren't themselves checked against measurements. In 356 oxide cells both constants were a median 2% above those of a method in VASP, whose static constant erred by about 25% against measured oxides. That one was 1.6 to 1.8 times too high for five of nine films with much La or Zr, and only 0.4 to 0.6 of the four highest measured constants, those of Nb₂O₅, SrTa₂O₆, LaLuO₃ and a bismuth borate.", "electronic_dielectric_constant": 4.21, "static_dielectric_constant": 24.5, "mean_born_charges_e": {"Al": 2.61, "La": 4.04, "O": -2.58, "Y": 3.69}}, "run_times": ["r²SCAN+rVV10 relaxation, perturbation theory with a field and Allen–Feldman sums in our DFT code (100 atoms): 740 s on 16 vCPUs (AMD EPYC)."]}